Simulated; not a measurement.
{"formula": "CuSe2O5", "space_group": "P2_1/c", "property": "effective masses", "method": {"name": "r²SCAN without spin–orbit coupling or phonons, as the bare bands' conductivity masses, averaged over each edge's carriers at 300 K", "program": "The DFT code and BoltzTraP2 26.3.1"}, "notes": ["A carrier's mass is the harmonic mean over directions.", "The distance to the next band is the least at one k-point, among the states within 0.1 eV of the edge.", "The moments are held in their order, which a real crystal may have lost at 300 K. Another order, even of nearly the same energy, can halve or double a heavy mass.", "Values are capped at 50 mₑ. A heavier mass is only rough, and the interpolation's noise can make it far too light.", "Coordinates of k are in the reciprocal axes of the conventional cell.", "The remaining notes are on the crystal's structure and ground state.", "r²SCAN can choose the wrong magnetic order, or give one to a crystal that really has none."], "caution": "Some of these results are doubtful; see the notes after them.", "structure": {"cell": {"a": 7.03, "b": 8.84, "c": 7.572, "beta": 108.1}, "sites": [["Cu", "4e", 0.172, 0.0163, 0.204], ["Se", "4e", 0.1649, 0.6884, 0.0296], ["Se", "4e", 0.3819, 0.2049, 0.9292], ["O", "4e", 0.0259, 0.6117, 0.8293], ["O", "4e", 0.1118, 0.6249, 0.4939], ["O", "4e", 0.22, 0.1522, 0.4148], ["O", "4e", 0.392, 0.6846, 0.958], ["O", "4e", 0.3806, 0.1187, 0.1269]], "relaxed_in": "r²SCAN", "starting_structure": "a calculated one from the Open Quantum Materials Database"}, "values": {"electron_mass_mₑ": 30, "electron_masses_by_direction_mₑ": {"along b": 13, "at 2° from a": "over 50", "at 2° from the normal to the ab plane": "over 50"}, "electron_density_of_states_mass_mₑ": 19, "effective_density_of_conduction_states_at_300_K_per_cm3": 2.1e+21, "conduction_bottom_at": "zone-boundary point k = (0, 0, 0.5)", "distance_to_the_next_conduction_band_of_its_spin_eV": 0.0, "hole_mass_mₑ": 7.5, "hole_masses_by_direction_mₑ": {"along c": 5.4, "along b": 5.7, "normal to the bc plane": 24}, "hole_density_of_states_mass_mₑ": 7.8, "effective_density_of_valence_states_at_300_K_per_cm3": 5.5e+20, "valence_top_at": "near k = (0.2, 0, −0.48)", "distance_to_the_next_valence_band_of_its_spin_eV": 0.01}, "ground_state": {"method": "r²SCAN", "program": "dft", "energy_above_hull_meV_per_atom": 0, "magnetic_order": "antiferromagnetic"}, "notes_on_the_results": {"notes": ["Electrons, whose edge lies at the zone-boundary point k = (0, 0, 0.5): 12.8 mₑ along b, 51 at 2° from a and 250 at 2° from the normal to the ab plane, with a harmonic mean of 29.5. Their density-of-states mass, with all bands and valleys, is 19.2 mₑ. At the edge's own wavevector, the next band of its spin lies 0.14 eV higher. Among the states within 0.1 eV of the edge, that vertical distance falls to zero.", "The valence band comes within 0.02 eV of its top at the zone-boundary point k = (0, 0, 0.5) too.", "HSE06 puts the conduction bottom at Γ, so the electrons' masses may differ from these.", "HSE06 puts the valence top at Γ, so the holes' masses may differ from these.", "The gap of these bands, 1.63 eV, is well under HSE06's, 3.93, but HSE06 can overstate the gaps of such compounds, so either may be the nearer.", "The remaining notes are on the crystal's structure and ground state.", "Without a U, the gap in r²SCAN of a compound with moments on an open d shell can be several times too narrow."], "on_the_method": {"known_error": "We have no test on magnets or on bands as narrow as its electrons' and holes', whose masses depend strongly on the functional, and whose real carriers often hop as small polarons."}}, "run_times": {"this_property": ["r²SCAN single point with band energies, 6 runs (32 atoms, 90 k-points, spin-polarised): from 42 s (bands at 2 k-points) to 10 min (bands at 320 k-points) on 16 vCPUs, summing to 26 min.", "BoltzTraP2, band interpolation and Boltzmann transport (32 atoms, 12 bands, 405 irreducible k-points): 7 s on 4 vCPUs (AMD EPYC).", "Together these used 6.9 vCPU-hours."]}}